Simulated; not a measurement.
{"formula": "KYFeCl6", "space_group": "C2", "property": "effective masses", "method": {"name": "r²SCAN+U+rVV10 without spin–orbit coupling or phonons, as the bare bands' conductivity masses, averaged over each edge's carriers at 300 K", "program": "The DFT code and BoltzTraP2 26.3.1"}, "notes": ["A carrier's mass is the harmonic mean over directions.", "The distance to the next band is the least at one k-point, among the states within 0.1 eV of the edge.", "A density-of-states mass is that of one band with both spins which would hold as many carriers.", "The moments are held in their order, which a real crystal may have lost at 300 K. Another order, even of nearly the same energy, can halve or double a heavy mass.", "Values are capped at 50 mₑ. A heavier mass is only rough, and the interpolation's noise can make it far too light.", "These masses can depend strongly on the U, and with the same U two codes differed by a quarter in one of our tests. Real carriers in such a crystal may hop as small polarons, which are left out.", "Coordinates of k are in the reciprocal axes of the conventional cell.", "The remaining notes are on the crystal's structure and ground state.", "The crystal's structure is within 0.1 Å of space group P312.", "In our tests on five chlorides and bromides, the gap in r²SCAN with a U was up to 1.5 eV too narrow.", "r²SCAN+U+rVV10 can choose the wrong magnetic order, or give one to a crystal that really has none.", "With a U, an order of the d orbitals can distort a crystal far more than it really does."], "caution": "Some of these results are doubtful; see the notes after them.", "values": {"electron_mass_mₑ": 9.0, "electron_masses_by_direction_mₑ": {"along b": 6.4, "at 4° from a": 7.3, "at 4° from the normal to the ab plane": 25}, "electron_density_of_states_mass_mₑ": 3.8, "effective_density_of_conduction_states_at_300_K_per_cm3": 1.8e+20, "conduction_bottom_at": "zone-boundary point k = (0, 1, 0)", "distance_to_the_next_conduction_band_of_its_spin_eV": 0.17, "distance_to_the_conduction_bottom_of_the_other_spin_eV": 1.02, "hole_mass_mₑ": 23, "hole_masses_by_direction_mₑ": {"at 5° from a": 13, "at 5° from the normal to the ab plane": 24, "along b": "over 50"}, "hole_density_of_states_mass_mₑ": 7.4, "effective_density_of_valence_states_at_300_K_per_cm3": 5e+20, "valence_top_at": "zone-boundary point k = (0, 1, 0)", "distance_to_the_next_valence_band_of_its_spin_eV": 1.36, "distance_to_the_valence_top_of_the_other_spin_eV": 0.84}, "structure": {"cell": {"a": 6.684, "b": 11.458, "c": 6.653, "beta": 90.41}, "sites": [["K", "2a", 0, 0, 0], ["Y", "2b", 0, 0.3329, 0.5], ["Fe", "2b", 0, 0.669, 0.5], ["Cl", "4c", 0.1317, 0.5087, 0.72], ["Cl", "4c", 0.1742, 0.8113, 0.7206], ["Cl", "4c", 0.196, 0.1802, 0.7209]], "relaxed_in": "r²SCAN+U+rVV10 (U = 2.5 eV on Fe)", "starting_structure": "a calculated one from the Alexandria database"}, "ground_state": {"method": "r²SCAN+U+rVV10", "program": "dft", "energy_above_hull_meV_per_atom": 27, "magnetic_order": "ferromagnetic", "kind_of_order_is_decided_in_this_method": false}, "notes_on_the_results": {"notes": ["Holes, whose edge lies at the zone-boundary point k = (0, 1, 0): 13.1 mₑ at 5° from a, 24.4 at 5° from the normal to the ab plane and 68 along b, with a harmonic mean of 22.8. Their density-of-states mass, that of one band with both spins which would hold as many carriers as all their valleys do, is 7.38 mₑ. At the edge's own wavevector, the next band of its spin lies 1.47 eV lower. Among the states within 0.1 eV of the edge, that vertical distance falls to about 1.36 eV. The other spin's edge lies about 0.84 eV lower.", "The remaining notes are on the crystal's structure and ground state.", "The crystal's relaxation began in space group P312 with 9 atoms in the primitive cell, and didn't keep that symmetry.", "The magnetic order is undecided, since the lowest states are too close to rank with confidence.", "The gap depends on the order: in r²SCAN+U+rVV10 and on the same k-points, another state, with opposed spins and no net moment, has a gap that is 0.10 eV wider."], "on_the_method": {"known_error": "We have no test on magnets or on bands as narrow as its electrons' and holes', whose masses depend strongly on the functional and the U, and whose real carriers often hop as small polarons."}}, "run_times": {"this_property": ["r²SCAN+U+rVV10 single point with band energies, 4 runs (9 atoms, 192 k-points, spin-polarised): from 16 s (bands at 73 k-points) to 41 s (bands at 320 k-points) on 16 vCPUs, summing to 1.9 min.", "BoltzTraP2, band interpolation and Boltzmann transport (9 atoms, 3 bands, 108 irreducible k-points): 3 s on 4 vCPUs (Intel Xeon).", "Together these used 31 vCPU-minutes."]}}